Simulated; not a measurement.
{"formula": "Sc2Pt2In3Ga", "space_group": "Cm", "property": "relaxed structure and formation energy", "method": {"name": "r²SCAN", "program": "dft", "known_error": "On alloys and other crystals with few anions or none in our tests, it missed measured formation enthalpies by 0.05 eV per atom and volumes by 1.5% on average. Its competing phases and elements may have used any of our builds. Put on one zero, their energies agreed within 0.13 meV per atom in nine of ten, but about one magnetic run in fifty ended in another state."}, "notes": ["A learned potential took the relaxation's first steps, and DFT finished it. No distortion of lower symmetry was looked for, except any that an order of spins or orbitals brings, so the crystal may be unstable against one.", "The values with spin–orbit coupling rest on a further run, with no atom moved. All the others leave it out.", "The hull is built from a list of measured and predicted phases of these elements, in the same method. Most of those were relaxed by a learned potential and then loosely by DFT, which in a few left the potential's cell as it was.", "In our tests the cohesive energies of 22 transition metals missed by 0.4 eV per atom on average, and a compound carries its elements' errors in proportion.", "The states at the Fermi level are averaged over about 0.1 eV.", "A label such as Sc1 counts that element's sites, in the structure's order.", "The formation energy is relative to hcp Sc (ferromagnetic in r²SCAN, unlike the real metal; the moments lower that metal by about 40 meV per Sc atom), fcc Pt, tetragonal In and α-Ga.", "Our list of phases has no other structure of this formula, so none was compared."], "structure": {"cell": {"a": 10.085, "b": 4.3, "c": 7.265, "beta": 91.18}, "sites": [["Sc", "2a", 0, 0, 0], ["Sc", "2a", 0.1563, 0, 0.5378], ["Pt", "2a", 0.2773, 0, 0.9842], ["Pt", "2a", 0.8606, 0, 0.5176], ["In", "2a", 0.4342, 0, 0.2987], ["In", "2a", 0.4556, 0, 0.71], ["In", "2a", 0.708, 0, 0.2053], ["Ga", "2a", 0.7201, 0, 0.8059]], "relaxed_in": "r²SCAN", "before_relaxation": {"source": "a calculated one from the Open Quantum Materials Database", "space_group": "Cm", "cell": {"a": 10.175, "b": 4.342, "c": 7.292, "beta": 91.17}, "sites": [["Sc", "2a", 0, 0, 0], ["Sc", "2a", 0.156, 0, 0.5348], ["Pt", "2a", 0.2763, 0, 0.9837], ["Pt", "2a", 0.8628, 0, 0.5165], ["In", "2a", 0.4344, 0, 0.2972], ["In", "2a", 0.4563, 0, 0.7106], ["In", "2a", 0.7072, 0, 0.2055], ["Ga", "2a", 0.7204, 0, 0.804]]}}, "values": {"formation_energy_eV_per_atom": -0.798, "energy_above_hull_meV_per_atom": 42, "cohesive_energy_eV_per_atom": 4.48, "band_gap_eV": 0.0, "states_at_fermi_level_per_eV_per_atom": 0.38, "unenhanced_sommerfeld_coefficient_mJ_per_K2_per_mol_of_atoms": 0.89, "density_g_per_cm3": 9.43, "volume_Å3_per_atom": 19.69, "magnetic_order": "none", "formation_energy_with_spin_orbit_eV_per_atom": -0.791, "band_gap_with_spin_orbit_eV": 0.0, "states_at_fermi_level_with_spin_orbit_per_eV_per_atom": 0.39, "dimensions_of_bonding": 3, "is_polar": true, "nearest_neighbours_Å": {"Pt–Ga": 2.55, "Pt–In": 2.71, "Sc–Pt": 2.8, "Sc–Ga": 2.96}, "neighbours": {"Sc1": "3 Pt (1 at 2.80 and 2 at 3.11 Å), 7 In (2 at 3.04, 2 at 3.14 and 3 at 3.33 Å) and 3 Ga (1 at 3.13 and 2 at 3.42 Å)", "Sc2": "2 Ga at 2.96 Å, 4 Pt (3 at 2.98 and 1 at 3.44 Å) and 8 In at 3.22 to 3.54 Å", "Pt1": "2 Ga at 2.57 Å, 4 In (1 at 2.71, 1 at 2.75 and 2 at 2.78 Å) and 4 Sc (1 at 2.80, 2 at 3.11 and 1 at 3.44 Å)", "Pt2": "1 Ga at 2.55 Å, 5 In (1 at 2.72, 2 at 2.73 and 2 at 2.78 Å) and 3 Sc at 2.98 Å", "In1": "3 Pt (1 at 2.75 and 2 at 2.78 Å), 4 In (1 at 2.86, 1 at 2.99 and 2 at 3.20 Å) and 5 Sc (2 at 3.14, 1 at 3.33 and 2 at 3.54 Å)", "In2": "3 Pt (1 at 2.71 and 2 at 2.73 Å), 1 Ga at 2.74 Å, 1 In at 2.99 Å and 5 Sc (2 at 3.04, 2 at 3.22 and 1 at 3.24 Å)", "In3": "3 Pt (1 at 2.72 and 2 at 2.78 Å), 3 In (1 at 2.86 and 2 at 3.20 Å), 1 Ga at 2.91 Å and 5 Sc (2 at 3.28 and 3 at 3.33 Å)", "Ga": "3 Pt (1 at 2.55 and 2 at 2.57 Å), 2 In at 2.74 and 2.91 Å and 5 Sc (2 at 2.96, 1 at 3.13 and 2 at 3.42 Å) [2 more In at 3.29 Å]"}, "shortest_distances_of_other_pairs_Å": {"Sc–Sc": 3.74}, "lowest_mixture_of_other_formulas": [{"formula": "ScPtGa", "space_group": "Pnma", "share_of_atoms": 0.375, "formation_energy_eV_per_atom": -1.152, "structure_is_from": "the Materials Project"}, {"formula": "PtIn2", "space_group": "Fm-3m", "share_of_atoms": 0.225, "formation_energy_eV_per_atom": -0.608, "structure_is_from": "the Materials Project"}, {"formula": "ScIn3", "space_group": "Pm-3m", "share_of_atoms": 0.2, "formation_energy_eV_per_atom": -0.396, "structure_is_from": "the Materials Project"}, {"formula": "Sc3Pt2In3", "space_group": "P-62m", "share_of_atoms": 0.2, "formation_energy_eV_per_atom": -0.958, "structure_is_from": "OQMD"}], "energy_above_that_mixture_meV_per_atom": 42}, "notes_on_the_results": {"notes": ["No lower state came from starting with parallel or opposed spins."]}, "run_times": {"relaxation_and_ground_state": ["The learned potential PET-MAD, first guess at the structure, which DFT may not use (8 atoms): 15 s on 4 vCPUs (AMD EPYC).", "r²SCAN single point, 4 runs (8 atoms): from 15 s (240 k-points, light settings) to 22 s (72 k-points, spin-polarised) on 4 vCPUs (AMD EPYC), summing to 73 s.", "r²SCAN single point, 9 runs: from 9 s (8 atoms, 240 k-points, spin-polarised, light settings) to 34 s (16 atoms, 120 k-points, spin-polarised, light settings) on 16 vCPUs (AMD EPYC), summing to 2.9 min.", "r²SCAN relaxation, 2 runs (8 atoms): 17 s (240 k-points, 6 steps) and 26 s (576 k-points, 5 steps) on 16 vCPUs (AMD EPYC).", "r²SCAN single point with band energies (8 atoms, 288 k-points, bands at 377 k-points): 17 s on 16 vCPUs (AMD EPYC).", "r²SCAN single point with density of states (8 atoms, 108 k-points, 864-point k-mesh for the density of states): 13 s on 16 vCPUs (AMD EPYC).", "r²SCAN+SOC single point with density of states (8 atoms, 108 k-points, 864-point k-mesh for the density of states): 37 s on 16 vCPUs (AMD EPYC).", "Together these used 81 vCPU-minutes."]}}